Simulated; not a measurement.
{"formula": "Cu3SeI", "space_group": "P1", "property": "electric field gradients and quadrupole couplings", "method": {"name": "r²SCAN+rVV10", "program": "dft", "known_error": "In our tests on 74 crystals, 83 quadrupole couplings of various elements lay typically 10% from the measured ones, and within 25% four times in five, though small ones can be far off."}, "notes": ["The gradients are for atoms at rest. Vzz is the tensor's principal value of largest size. A coupling is the size of eQVzz/h, for the isotope's tabulated quadrupole moment Q (Stone, IAEA, INDC(NDS)-0833, 2021). A site's number counts its element's sites in the structure's order.", "Spin–orbit coupling is left out, which can move the gradients at and beside I. In our tests it moved some heavy elements' by next to nothing, and Bi's in Bi₂Se₃ by over half.", "The remaining notes are on the crystal's structure and ground state.", "r²SCAN binds monovalent Cu in halides too weakly against divalent Cu and the metal, by 0.3 to 0.5 eV for each Cu atom in our tests against measurement. So it makes the real CuCl, CuBr and CuI unstable, and halides with less Cu too stable.", "r²SCAN+rVV10 puts Cu's and Ag's filled d levels too high, so such a compound's gap is typically 0.6 to 1.1 eV too narrow, and can close."], "values": {"sites": {"Cu1": {"Vzz_1e21_V_per_m2": 3.09, "asymmetry": 0.21, "Vzz_axis": "at 50° to its shortest bond (to Cu)", "isotope": "63Cu", "quadrupole_coupling_size_MHz": 16.4, "highest_NQR_line_MHz": 8.28}, "Cu2": {"Vzz_1e21_V_per_m2": 5.28, "asymmetry": 0.45, "Vzz_axis": "along c", "isotope": "63Cu", "quadrupole_coupling_size_MHz": 28.1, "highest_NQR_line_MHz": 14.5}, "Cu3": {"Vzz_1e21_V_per_m2": 2.59, "asymmetry": 0.64, "Vzz_axis": "at 75° to its shortest bond (to Se)", "isotope": "63Cu", "quadrupole_coupling_size_MHz": 13.8, "highest_NQR_line_MHz": 7.36}, "Se": {"Vzz_1e21_V_per_m2": 4.88, "asymmetry": 0.63}, "I": {"Vzz_1e21_V_per_m2": -32.4, "asymmetry": 0.73, "isotope": "127I", "quadrupole_coupling_size_MHz": 538, "highest_NQR_line_MHz": 149}}}, "structure": {"cell": {"a": 3.937, "b": 4.201, "c": 6.998, "alpha": 87.69, "beta": 88.51, "gamma": 62.25}, "sites": [["Cu", "1a", 0, 0, 0], ["Cu", "1a", 0.3026, 0.3734, 0.1124], ["Cu", "1a", 0.6917, 0.6291, 0.8557], ["Se", "1a", 0.6072, 0.748, 0.1908], ["I", "1a", 0.9034, 0.0806, 0.6376]], "relaxed_in": "r²SCAN+rVV10", "starting_structure": "a calculated one from the Alexandria database"}, "ground_state": {"method": "r²SCAN+rVV10", "program": "dft", "energy_above_hull_meV_per_atom": 48, "magnetic_order": "none"}, "notes_on_the_results": {"notes": ["By Löwdin's projections, Cu1's d orbitals hold 9.84 electrons, and dxy + dx²−y² − (dxz + dyz)/2 − dz² is 0.00, with z along the axis of Vzz; Cu2's d orbitals hold 9.82 electrons, and dxy + dx²−y² − (dxz + dyz)/2 − dz² is −0.05, with z along the axis of Vzz; Cu3's d orbitals hold 9.83 electrons, and dxy + dx²−y² − (dxz + dyz)/2 − dz² is −0.03, with z along the axis of Vzz. These counts move charge from anions to cations, so they compare only between sites with like neighbours, and to about 0.03 electron. A positive imbalance makes Vzz more positive, but uneven p orbitals, which aren't counted, often outweigh it."]}, "run_times": {"this_property": ["r²SCAN+rVV10 single point with electric field gradients (5 atoms, 432 k-points): 28 s on 16 vCPUs (Intel Xeon).", "r²SCAN+rVV10 single point (5 atoms, 432 k-points): 27 s on 16 vCPUs (Intel Xeon).", "Together these used 15 vCPU-minutes."]}}